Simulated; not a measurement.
{"formula": "Cs2TiTa6O18", "space_group": "P-3m1", "property": "relaxed structure and formation energy", "method": {"name": "r²SCAN", "program": "dft", "known_error": "On oxides and halides in our tests, it missed measured formation enthalpies by 0.07 eV per atom and volumes by 1% on average. Its competing phases and elements may have used any of our builds. Put on one zero, their energies agreed within 0.13 meV per atom in nine of ten, but about one magnetic run in fifty ended in another state."}, "notes": ["A learned potential took the relaxation's first steps, and DFT finished it. No distortion of lower symmetry was looked for, except any that an order of spins or orbitals brings, so the crystal may be unstable against one.", "The values with spin–orbit coupling rest on a further run, with no atom moved. All the others leave it out.", "The hull is built from a list of measured and predicted phases of these elements, in the same method. Most of those were relaxed by a learned potential and then loosely by DFT, which in a few left the potential's cell as it was.", "In our tests the cohesive energies of 22 transition metals missed by 0.4 eV per atom on average, and a compound carries its elements' errors in proportion.", "A label such as O1 counts that element's sites, in the structure's order.", "The formation energy is relative to bcc Cs, ω-Ti (lower in r²SCAN than its usual form), bcc Ta and O₂ molecules.", "Our list of phases has no other structure of this formula, so none was compared.", "In a wide-gap oxide of Ti, V, Nb, Ta, Mo or W, the gap in r²SCAN is typically 0 to 15% below the measured edge of absorption, by our tests."], "values": {"formation_energy_eV_per_atom": -3.085, "energy_above_hull_meV_per_atom": 0, "cohesive_energy_eV_per_atom": 6.97, "band_gap_eV": 3.4, "gap_is_direct": false, "least_direct_gap_eV": 3.46, "density_g_per_cm3": 6.91, "volume_Å3_per_atom": 15.02, "magnetic_order": "none", "formation_energy_with_spin_orbit_eV_per_atom": -3.081, "band_gap_with_spin_orbit_eV": 3.39, "least_direct_gap_with_spin_orbit_eV": 3.45, "dimensions_of_bonding": 3, "is_polar": false, "nearest_neighbours_Å": {"Ta–O": 1.85, "Ti–O": 1.95, "Cs–O": 3.31}, "neighbours": {"Cs": "15 O at 3.31 to 3.82 Å [3 more O at 4.14 Å]", "Ti": "6 O at 1.95 Å [TiO₆ octahedron]", "Ta": "6 O at 1.85 to 2.10 Å [TaO₆ octahedron, uneven bonds, angles 73 to 101°]", "O1": "1 Ta at 1.85 Å, 1 Ti at 1.95 Å (Ta–O–Ti 144°) and 3 Cs (1 at 3.52 and 2 at 3.82 Å)", "O2": "3 Ta (2 at 2.08 and 1 at 2.10 Å) and 1 Cs at 3.34 Å", "O3": "2 Ta at 1.93 Å (153° apart) and 1 Cs at 3.31 Å"}, "shortest_distances_of_other_pairs_Å": {"Ta–Ta": 3.31, "Ti–Ta": 3.61}, "lowest_mixture_of_other_formulas": [{"formula": "CsTa5O13", "space_group": "Pbcm", "share_of_atoms": 0.563, "formation_energy_eV_per_atom": -3.054, "structure_is_by_analogy": true}, {"formula": "Cs3Ta5O14", "space_group": "Pbam", "share_of_atoms": 0.326, "formation_energy_eV_per_atom": -2.985, "structure_is_from": "the Materials Project"}, {"formula": "TiO2", "space_group": "I4_1/amd", "share_of_atoms": 0.111, "formation_energy_eV_per_atom": -3.326, "structure_is_from": "the Materials Project"}], "energy_above_that_mixture_meV_per_atom": -23}, "measured": ["Measured: density 6.93 g/cm³ (powder)."], "structure": {"cell": {"a": 7.544, "c": 8.227}, "sites": [["Cs", "2d", "1/3", "2/3", 0.1297], ["Ti", "1a", 0, 0, 0], ["Ta", "6i", 0.1677, 0.8323, 0.6507], ["O", "6i", 0.1221, 0.8779, 0.8634], ["O", "6i", 0.1417, 0.8583, 0.3984], ["O", "6i", 0.4496, 0.5504, 0.6621]], "relaxed_in": "r²SCAN", "before_relaxation": {"source": "a guess, made by putting other elements into another crystal's structure, and relaxing or resizing it with learned potentials", "space_group": "P-3m1", "cell": {"a": 7.541, "c": 8.269}, "sites": [["Cs", "2d", "1/3", "2/3", 0.1473], ["Ti", "1a", 0, 0, 0], ["Ta", "6i", 0.1674, 0.8326, 0.6513], ["O", "6i", 0.122, 0.878, 0.8631], ["O", "6i", 0.1414, 0.8586, 0.3984], ["O", "6i", 0.4499, 0.5501, 0.6608]]}}, "notes_on_the_results": {"notes": ["Through its 6 O, Ti shares corners with 6 Ta. Through its 6 O, Ta shares edges with 2 Ta, and corners with 1 Ti and 4 Ta (Ta–O–Ta 131 to 153°). That count leaves out Cs.", "The TiO₂ in the mixture lies 14 meV per atom below its usual form, which is in space group P4_2/mnm (COD 9001681).", "No moments survive from a start with parallel spins.", "The band gap is indirect, from K to M. At their nearest, the two edges' k-points lie 0.28 Å⁻¹ apart. The least direct gap lies at a point near k = (0.28, 0.26, 0). Here k is in the reciprocal axes of the conventional cell."]}, "run_times": {"relaxation_and_ground_state": ["The learned potential PET-MAD, first guess at the structure, which DFT may not use (27 atoms): 8 s on 4 vCPUs (AMD EPYC).", "r²SCAN single point, 2 runs (27 atoms): 14 s (18 k-points) and 25 s (3×3×3 k-mesh, spin-polarised) on 4 vCPUs (Intel Xeon).", "r²SCAN single point (27 atoms, 5×5×5 k-mesh): 24 s on 16 vCPUs (Intel Xeon).", "r²SCAN relaxation (27 atoms, 3×3×3 k-mesh, 6 steps): 13 s on 16 vCPUs (Intel Xeon).", "r²SCAN single point with band energies, 2 runs (27 atoms, 3×3×3 k-mesh): 8 s (bands at 25 k-points) and 15 s (bands at 37 k-points) on 16 vCPUs.", "r²SCAN single point with band energies, 2 runs (27 atoms, 3×3×3 k-mesh, bands at 15 k-points): 32 to 36 s each on 4 vCPUs (Intel Xeon).", "r²SCAN+SOC single point with band energies (27 atoms, 18 k-points, bands at 12 k-points): 13 s on 16 vCPUs (Intel Xeon).", "Together these used 27 vCPU-minutes."]}}